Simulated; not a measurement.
{"step": "Si2H6* → 2 SiH3*", "covered_by": "CO*, 9 in the cell, or 7.8 a nm²", "face": "NiSi₂(111)", "about": "Part of a network of reactions for the thermal atomic layer deposition of NiSi2 on itself. The slab was cut from the crystal at rev-vdW-DF2's lattice (a = 5.437 Å), and is 10.9 Å thick, with its lowest 50% of atoms held and Si outermost. In rev-vdW-DF2 it had the lowest surface energy of 18 endings of 9 low-index faces that aren't polar, each in its smallest cell, at chemical potentials midway between those of the film's equilibria with its two neighbouring solids. In rev-vdW-DF2's tests of this slab with Cl, CO and an adatom, a finer k-mesh than the energies' moved an energy of adsorption by up to 0.02 eV (2.5%), a wider cell (where the site was the same) by 0.009 eV (1.1%), and more held layers by 0.01 eV (1.2%), where the percentages are of those energies' mean size.", "method": "Plane-wave PAW DFT in our DFT code. rev-vdW-DF2 made the structures and vibrations, from starts that learned potentials proposed, and r²SCAN+rVV10, optB88-vdW and RPBE are single points on those structures. optB88-vdW is close kin to rev-vdW-DF2, so their agreement shows little. RPBE has no dispersion, so it binds large fragments too weakly, to the slab and to each other. A star marks what is adsorbed. Energies are electronic, with no zero-point energy unless they say so. PET-MAD ran with D3 dispersion. The slab is Ni36Si72, with its lowest 54 atoms held, in a cell of 1.15 nm² by 27.5 Å, with a dipole correction. Its k-mesh is 2×2 shifted for structures and 3×3 shifted for energies, which are extrapolated from a Gaussian smearing of 0.2 eV. Each energy had a search for lower electronic states. rev-vdW-DF2's also tested for a magnet, and the other methods have spin only where it found one. In a bond or a structure the slab's atoms are marked (s) and the layer's (l), and z is from the slab's highest atom under the layer alone. Atoms count as bonded within 1.22 times the sum of their covalent radii plus 0.1 Å, and hollows of different stacking aren't told apart. Wavenumbers are with the slab held still, so by the reduced mass the stretch of a bond to one of its atoms is too low, by up to about half where that atom is much the lighter. The layer is held still too, so the stretch of a heavy atom's bond to one of its light atoms can be several times too low. The layer's copies are spectators, and whatever the equation names is added to them. Every structure has that same count, which stay whole on the slab but are arranged anew, and its energy is taken against the layer alone, as its own search arranged it, which needn't be the lowest way. What is added can squeeze the spectators into the rest of a small cell, which can cost more than on a wide face at this coverage. Only a metal atom that is added, bare or in a complex, may bond to spectators, and not if one of its ligands is their like. Any other bond to one counts as another species, and so as another step. Whether such a layer would form, or last at a process's temperature, isn't tested here. Each reactant and product is at its lowest found, in a cell of its own with the whole layer. But Si2H6* was sought by landing the free molecule, so a lower form may lie behind a barrier. A path may pass through such a form, and the values still count from the given one.", "the_layer_alone_in_rev-vdW-DF2": {"copies_by_their_bonds": {"C to 1 Si": 5, "C to 1 Ni and 1 Si": 4}}, "search": "The learned potential PET-MAD began 36 scans and 80 guesses with the bonds half made, tried tops in 112 further arrangements of the spectators, and refined the lowest. DFT tried 1 of its lowest paths, and a lower one may exist. Moves between sites, of the spectators too, are taken to be faster than the step.", "known_errors": ["Against 15 barriers of small molecules on Ru, Rh, Ir and NiAl, derived from measurements (three are those of functionals that match molecular beams, one of them RPBE), the mean absolute error was 0.41 eV (46% of the mean size) in rev-vdW-DF2, 0.50 (55%) in r²SCAN+rVV10, 0.35 (39%) in optB88-vdW and 0.16 (18%) in RPBE. On average rev-vdW-DF2 put the 7 from the gas 0.56 eV (77%) too low, the 5 splittings on the surface 0.29 eV (31%) too low and the 3 recombinations 0.28 eV (22%) too high. In rev-vdW-DF2, 29 differences between them of over 0.2 eV (0.87 on average) were 58% off, and 86% had the right sign. So rev-vdW-DF2 missed our pass mark (0.2 eV and 25%, with differences under 50% off and 85% right in sign). RPBE met it. Trends between faces are barely tested. No measured case had a halogen, a precursor or a large ligand, or was on Mo or a silicide.", "That check is of clean faces. Among spectators only two values were checked, water's binding among O on Ru and CO's barrier to burning among O on Rh (with 0.44 of a layer, against the measured 0.5), and the mean absolute error was 0.18 eV (20% of the mean size) in rev-vdW-DF2, 0.33 (37%) in r²SCAN+rVV10, 0.18 (21%) in optB88-vdW and 0.27 (30%) in RPBE. These are too few for a pass.", "A lower arrangement may exist. A fragment that is no step's reactant has seldom had such a start.", "Of 161 random states and tops on covered faces, a search twice as long from another seed found one lower by over 0.1 eV for 29 (18%), by 1.12 eV at most, and only a higher one for 25. It found one for 1 of the 2 that had none.", "In 14 random cases with no spin in the narrower cells, VASP's r²SCAN+rVV10 gave the saddles' heights over their two ends within 0.008 eV of this program's on average (1.0% of their mean size), and 0.04 eV at worst."], "outcome": "The top is a saddle that was converged on DFT's forces, with a negative curvature along its mode. DFT relaxations from its two sides gave the structures before and after it. Those could stop at 0.05 eV/Å, so either may be a shelf and no true minimum.", "top_above_the_reactants_eV": {"covered": {"rev-vdW-DF2": 1.35, "r²SCAN+rVV10": 1.43, "optB88-vdW": 1.43, "RPBE": 1.71, "range": "0.36 eV, 24% of their mean size (0.08 eV without RPBE)"}, "clean": {"rev-vdW-DF2": 0.83, "r²SCAN+rVV10": 0.86, "optB88-vdW": 0.92, "RPBE": 1.07}}, "top_above_the_free_molecule_eV": {"covered": {"r²SCAN+rVV10": 0.93, "optB88-vdW": 0.79, "RPBE": 2.11, "signs": "agree"}, "clean": {"rev-vdW-DF2": 0.47, "r²SCAN+rVV10": 0.51, "optB88-vdW": 0.49, "RPBE": 1.27}}, "top_above_the_products_eV": {"covered": {"rev-vdW-DF2": 2.29, "r²SCAN+rVV10": 2.41, "optB88-vdW": 2.28, "RPBE": 1.92, "range": "0.49 eV, 22% of their mean size (0.13 eV without RPBE)"}, "clean": {"rev-vdW-DF2": 1.88, "r²SCAN+rVV10": 2.14, "optB88-vdW": 1.95, "RPBE": 1.97}}, "reaction_energy_eV": {"covered": {"r²SCAN+rVV10": -0.97, "optB88-vdW": -0.86, "RPBE": -0.21, "signs": "agree"}, "clean": {"rev-vdW-DF2": -1.05, "r²SCAN+rVV10": -1.28, "optB88-vdW": -1.03, "RPBE": -0.9}}, "rise_of_the_top_from_the_clean_face_eV": {"r²SCAN+rVV10": 0.42, "optB88-vdW": 0.31, "RPBE": 0.85, "signs": "agree"}, "rates": {"about": "By transition-state theory, at kT/h over the highest in free energy of the top and the two sides, with no tunnelling, diffusion or count of equivalent paths. Where two fragments meet, a constant is per site, and is to be multiplied by both coverages. The adsorbate's atoms vibrate harmonically on a rigid slab, with imaginary modes and those under 50 cm⁻¹ raised to that, which understates the entropy of what is loosely bound. They leave out the layer's own vibrations and the entropy of its arrangements.", "°C": [200, 300, 400], "forward": {"rev-vdW-DF2_zero_point_change_to_the_top_eV": -0.02, "rev-vdW-DF2_prefactor_over_the_top_at_300_°C_per_s": "2.1e+11", "log10_rate_constant_per_s": {"rev-vdW-DF2": [-2.9, -0.4, 1.3], "r²SCAN+rVV10": [-3.7, -1.1, 0.7], "optB88-vdW": [-3.7, -1.1, 0.8], "RPBE": [-6.7, -3.6, -1.4], "range": [3.8, 3.2, 2.7], "range_without_RPBE": [0.8, 0.7, 0.6]}}, "backward": {"rev-vdW-DF2_zero_point_change_to_the_top_eV": -0.03, "rev-vdW-DF2_prefactor_over_the_top_at_300_°C_per_s": "4.0e+12", "log10_rate_constant_per_s": {"rev-vdW-DF2": [-11.5, -7.3, -4.3], "r²SCAN+rVV10": [-12.7, -8.3, -5.2], "optB88-vdW": [-11.4, -7.2, -4.2], "RPBE": [-7.5, -4.0, -1.5], "range": [5.2, 4.3, 3.7], "range_without_RPBE": [1.3, 1.1, 1.0]}}, "from_the_gas": {"about": "Of an ideal gas that is trapped at every collision, and then either leaves or takes this step, on 15 sites a nm². It assumes a free way to where the path begins, which may be a ready hole in the layer, so the real chance may be orders of magnitude lower.", "collisions_per_site_and_s_at_10_Pa": [10000.0, 9300.0, 8600.0], "log10_chance_per_collision_if_the_way_in_is_free": {"rev-vdW-DF2": [-13.8, -12.0, -10.8], "r²SCAN+rVV10": [-14.5, -12.7, -11.3], "optB88-vdW": [-13.1, -11.4, -10.2], "RPBE": [-27.1, -23.0, -20.1], "range": [14.0, 11.6, 9.9], "range_without_RPBE": [1.4, 1.3, 1.1]}}}, "in_rev-vdW-DF2": {"apart": {"Si2H6*": "it lies clear of the slab", "SiH3*": "Si to 1 Si"}, "along_the_path": {"before": {"eV_against_the_top_on_the_structures_mesh": -1.27, "parting_Si1–Si5_Å": 2.34, "bonded": "no bond to the slab"}, "top": {"eV_against_the_top_on_the_structures_mesh": 0.0, "parting_Si1–Si5_Å": 2.61, "bonded": "Si to 1 Si (×2)"}, "after": {"eV_against_the_top_on_the_structures_mesh": -1.2, "parting_Si1–Si5_Å": 3.33, "bonded": "Si to 1 Ni and 1 Si; Si to 1 Si"}}, "at_the_top": {"bonds_to_the_slab_Å": {"Si1–Si(s)": [2.69], "Si5–Si(s)": [2.5]}, "own_bonds_Å": {"Si1–H2": 1.5, "Si1–H3": 1.49, "Si1–H4": 1.5, "Si1–Si5": 2.61, "Si5–H6": 1.5, "Si5–H7": 1.51, "Si5–H8": 1.49}, "bader_charge_e": 0.12, "bader_charges_e": {"Si1": 1.92, "H2": -0.62, "H3": -0.64, "H4": -0.63, "Si5": 1.94, "H6": -0.61, "H7": -0.61, "H8": -0.62}, "work_function_eV": {"the_layer_alone": 5.31, "with_it": 5.06}, "wavenumbers_cm-1": "188i 84 108 111 120 250 305 390 421 459 497 508 773 801 844 863 901 928 2029 2070 2090 2127 2150 2178", "to_the_nearest_spectators_Å": ["H7–O(l) 2.49", "H3–C(l) 2.65", "Si1–C(l) 3.12"], "structure_Å": "Si1 0.00 0.00 2.18; H2 -0.39 -0.32 3.60; H3 0.74 1.29 2.25; H4 0.81 -1.15 1.67; Si5 -2.44 -0.91 1.98; H6 -1.78 -2.14 2.54; H7 -3.68 -1.34 1.25; H8 -2.87 0.03 3.06; Si(s) -1.41 0.01 -0.11; O(l) -5.75 -2.54 1.97; C(l) -0.12 3.65 1.43; C(l) 3.02 -0.23 1.42"}}, "notes": ["In RPBE the reactant lies above the free molecule at this structure, so barriers and rates from that state mean little there."], "doubts": ["Some of these results are doubtful; see the notes after them."], "notes_on_the_results": {"doubts": ["Si2H6*, with the layer, moves an atom of the slab by about 0.94 Å, so it doesn't simply lie on the face as that was cut.", "The layer itself may not last. In rev-vdW-DF2 a structure of it in which two copies came within bonding distance lay 0.56 eV lower, and was set aside."]}, "run_times": ["a search for a fragment's layers with the learned potential PET-MAD (144 atoms): 4,482 s on 16 vCPUs (AMD EPYC).", "anneals by molecular dynamics, and relaxations with a learned potential, and not DFT (126 atoms): 130 s on one shared H100.", "relaxations with a learned potential, and not DFT (126 atoms): 2 s on one shared H100.", "rev-vdW-DF2 relaxation of a slab in our DFT code, 5 runs (126 atoms): 281 to 420 s each on 16 vCPUs (AMD EPYC, Intel Xeon).", "rev-vdW-DF2 single point on a slab in our DFT code, with a search for lower electronic states, 3 runs (126 to 134 atoms): 56 to 728 s each on 16 vCPUs (AMD EPYC, Intel Xeon).", "a search for a fragment's poses with the learned potential PET-MAD (116 atoms): 408 s on 16 vCPUs (AMD EPYC).", "a search for a step's saddles with the learned potential PET-MAD, 2 runs (116 to 134 atoms): 2,350 to 8,379 s each on 16 vCPUs (AMD EPYC, Intel Xeon).", "a search for a fragment's poses among spectators with the learned potential PET-MAD (134 atoms): 1,048 s on 16 vCPUs (AMD EPYC).", "rev-vdW-DF2 search for a saddle and its ends in our DFT code, with the learned potential PET-MAD choosing the steps (134 atoms): 1,482 s on 16 vCPUs (Intel Xeon).", "r²SCAN+rVV10 single point on a slab in our DFT code, with a search for lower electronic states, 2 runs (126 to 134 atoms): 286 to 388 s each on 16 vCPUs (AMD EPYC, Intel Xeon).", "optB88-vdW single point on a slab in our DFT code, with a search for lower electronic states, 2 runs (126 to 134 atoms): 71 to 97 s each on 16 vCPUs (AMD EPYC).", "RPBE single point on a slab in our DFT code, with a search for lower electronic states, 2 runs (126 to 134 atoms): 78 to 87 s each on 16 vCPUs (AMD EPYC, Intel Xeon).", "rev-vdW-DF2 force constants of an adsorbate by finite differences in our DFT code, 2 runs (134 atoms): 324 to 589 s each on 16 vCPUs (AMD EPYC, Intel Xeon)."]}